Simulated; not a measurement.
{"fragment": "Co(PF3)", "formula": "CoPF3", "face": "Co(0001)", "about": "Part of a network of reactions for the thermal atomic layer deposition of Co on itself. The slab was cut from the crystal at rev-vdW-DF2's lattice (a = 2.478, c = 4.003 Å), and is 6.0 Å thick, with its lowest 50% of atoms held. It's a magnet in rev-vdW-DF2, with up to 1.7 μB on an atom, and the learned potentials that proposed its structures take no spin. In rev-vdW-DF2's tests of this slab with Cl, CO and an adatom, a finer k-mesh than the energies' moved an energy of adsorption by up to 0.02 eV (1.2%), a wider cell (where the site was the same) by 0.01 eV (0.7%), and more held layers by 0.02 eV (0.9%), where the percentages are of those energies' mean size. r²SCAN+rVV10 makes the clean slab a stronger magnet than rev-vdW-DF2 does (1.80 μB an atom against 1.67), and can stand apart on it: counted from CH₄ and H₂, it puts a C atom 0.67 eV higher, against at most 0.13 on the pure metals without spin.", "method": "Plane-wave PAW DFT. rev-vdW-DF2 made the structures and vibrations, from starts that learned potentials proposed, and r²SCAN+rVV10, optB88-vdW and RPBE are single points on those structures. optB88-vdW is close kin to rev-vdW-DF2, so their agreement shows little, and RPBE has no dispersion, so it binds large fragments too weakly. A star marks what is adsorbed. Each fragment is alone in its cell on a clean face, where a film that grows is crowded and rough. Energies are electronic, with no zero-point energy unless they say so. The slab is Co64, with its lowest 32 atoms held, in a cell of 0.85 nm² by 25 Å, with a dipole correction. Its k-mesh is 2×2 shifted for structures and 3×3 shifted for energies, which are extrapolated from a Gaussian smearing of 0.2 eV. Each energy had a search for lower electronic states. rev-vdW-DF2's also tested for a magnet, and the other methods have spin only where it found one. Free molecules and solids were relaxed in rev-vdW-DF2 too, in cells and meshes of their own, and each method has one cutoff for them and the slab. Atoms count as bonded within 1.22 times the sum of their covalent radii plus 0.1 Å, and hollows of different stacking aren't told apart. Wavenumbers are with the slab held still, so by the reduced mass the stretch of a bond to one of its atoms is too low, by up to about half where that atom is much the lighter.", "search": "The learned potential PET-MAD relaxed 112 starts, which were made by docking it at random sites. It then tried 96 changes to the lowest. Another learned potential relaxed 144 more starts. DFT relaxed 6 of the proposed structures.", "known_errors": ["Against 9 binding energies of H, O and small molecules on Ru, Rh and Ir, derived from measurements, the mean absolute error was 0.33 eV (29% of the mean size) in rev-vdW-DF2, 0.49 (43%) in r²SCAN+rVV10, 0.33 (29%) in optB88-vdW and 0.29 (25%) in RPBE. In rev-vdW-DF2, all of them were too strong. RPBE's error is mostly that of NH₃ and two alkanes, which it binds too weakly or not at all. In rev-vdW-DF2, 7 differences between them of over 0.2 eV (0.61 on average) were 25% off, and 100% had the right sign. So rev-vdW-DF2 missed our pass mark (0.2 eV and 25%, with differences under 50% off and 85% right in sign). Trends between faces are barely tested. No measured case had a halogen, a precursor or a large ligand, or was on Mo or a compound.", "In all 26 whole reactions that were checked against tabulated enthalpies (of metal halides, carbonyls and RuO₄), all four methods put the way from the gaseous precursor to the film too far uphill, by a mean 1.6 to 1.9 eV a molecule (47% to 57% of the mean size). Their spread doesn't show this error, and how it's shared among the steps is unknown.", "A random 75 early fragments were searched again, about three times as hard and from another seed. In rev-vdW-DF2 that found a state over 0.1 eV lower (3% of a mean formation energy) in 6 of them, by at most 0.8 eV. The larger ones among them had had about 50 to 65 starts on PET-MAD, where later ones have 112."], "first_starts_that_became_something_else_on_PET-MAD": {"Co(PF2)* + F*": 18, "Co(PF2)F*": 10, "CoF* + PF2*": 3}, "formation_energy_eV": {"reaction": "Co(solid) + 3 HF(g) + PH3(g) → Co(PF3)* + 3 H2(g)", "rev-vdW-DF2": -1.78, "r²SCAN+rVV10": -2.12, "optB88-vdW": -1.96, "RPBE": -0.73, "range": "1.39 eV, 84% of their mean size (0.34 eV without RPBE)", "signs": "agree"}, "in_rev-vdW-DF2": {"bonded": "Co to 3 Co; P to 1 Co", "bonds_to_the_slab_Å": {"Co1–Co(s)": [2.22, 2.26, 2.26], "P3–Co(s)": [2.05]}, "own_bonds_Å": {"F2–P3": 1.66, "P3–F4": 1.59, "P3–F5": 1.59}, "bader_charge_e": -0.0, "bader_charges_e": {"Co1": 0.22, "F2": -0.8, "P3": 2.18, "F4": -0.8, "F5": -0.8}, "work_function_eV": {"clean": 5.21, "with_it": 4.99}, "d_band_centre_of_the_bonded_atoms_when_clean_eV": -1.39, "moment_of_the_cell_μB": {"clean": 106.89, "with_it": 107.89}, "largest_move_of_a_slab_atom_Å": 0.15, "wavenumbers_cm-1": "28 46 55 104 122 178 191 200 238 331 345 481 616 794 799", "poses_and_their_eV_above_it_on_the_structures_mesh": [["Co to 3 Co; P to 1 Co", 0.0], ["Co to 3 Co", 0.36]], "structure_Å": "Co1 0.00 0.00 1.69; F2 1.56 0.86 3.13; P3 2.72 1.57 2.18; F4 3.93 0.92 2.98; F5 2.69 2.94 2.98; Co(s) -1.27 -0.74 0.02; Co(s) 1.32 -0.73 0.00; Co(s) 0.03 1.50 0.00; Co(s) 2.53 1.46 0.14"}, "doubts": ["Some of these results are doubtful; see the notes after them."], "notes_on_the_results": {"doubts": ["It has a ligand that touches its Co only by another atom than the usual P, which is 3.18 Å away.", "It is 0.36 eV higher in rev-vdW-DF2 in the lowest pose found with no bond past the usual limit.", "In DFT 2 of its 6 starts didn't stay whole, and the lowest of those became Co(PF2)F*, so this minimum may be a high and short-lived one, whose energy is no guide to how strongly the face binds it."]}, "run_times": ["a search for a fragment's poses with the learned potential PET-MAD (69 atoms): 725 s on 16 vCPUs (AMD EPYC).", "relaxations with a learned potential, and not DFT (69 atoms): 32 s on one shared H100.", "rev-vdW-DF2 relaxation of a slab, 7 runs (64 to 69 atoms): 82 to 896 s each on 16 vCPUs (AMD EPYC, Intel Xeon).", "rev-vdW-DF2 single point on a slab, with a search for lower electronic states, 3 runs (64 to 69 atoms): 125 to 431 s each on 16 vCPUs (AMD EPYC, Intel Xeon).", "r²SCAN+rVV10 single point on a slab, with a search for lower electronic states, 2 runs (64 to 69 atoms): 301 to 1,618 s each on 16 vCPUs (AMD EPYC, Intel Xeon).", "optB88-vdW single point on a slab, with a search for lower electronic states, 2 runs (64 to 69 atoms): 136 to 437 s each on 16 vCPUs (AMD EPYC, Intel Xeon).", "RPBE single point on a slab, with a search for lower electronic states, 2 runs (64 to 69 atoms): 103 to 457 s each on 16 vCPUs (AMD EPYC, Intel Xeon).", "rev-vdW-DF2 force constants of an adsorbate by finite differences in the DFT code (69 atoms): 759 s on 16 vCPUs (Intel Xeon)."]}